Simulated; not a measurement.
{"formula": "Li5GaS4", "space_group": "P2_1/m", "property": "orbital make-up of the electronic states", "method": {"name": "r²SCAN, with Löwdin's projections of the states", "program": "our DFT code", "known_error": "In our tests on 61 crystals, our DFT code and VASP agreed within 0.05 eV on a centre and 1 point on a share nine times in ten, but another choice of orbitals often changes a share by 10 to 60% of itself, and typically moves a centre by 0.1 eV, or by 0.3 for an early metal's d and 0.7 for a metal's p."}, "notes": ["Our DFT code projects the states on free atoms' orbitals, made orthogonal by Löwdin's method, and our own script averages over energy, so counts and shares are approximate.", "A shell's centre is the mean energy of the middle 80% of its filled states, over all its element's atoms, and its marks are the means around their 10% and 90% points. Its count includes its share of the bonds, so a formally empty shell has one too.", "Energies are from the valence-band top, and states are counted down to −17 eV. A shell may have gaps between its marks, so its centre is a mean and needn't be a level. Weight in a distant band can pull a mark far out, and the centre too.", "The shares of the highest filled and the lowest empty state are means over any states that are degenerate with them. Those within 0.3 eV can differ, since a flatter band nearby can outweigh that state.", "The rest of the states lies in shells that aren't named, such as most elements' outer s, or in no orbital, as between the atoms. At the lowest empty state it is so large that the named shells are a poor description. Most metals' empty p shells aren't projected on, so their neighbours' counts and shares take in part of that weight.", "The remaining notes are on the crystal's structure and ground state.", "The gap in r²SCAN is typically 20 to 30% too narrow, by our tests."], "values": {"filled_shells": {"Ga 4s": {"electrons_per_atom": 0.9, "centre_eV": -7.25, "lower_mark_eV": -12.5, "upper_mark_eV": -5.0}, "Ga 4p": {"electrons_per_atom": 1.8, "centre_eV": null, "lower_mark_eV": null, "upper_mark_eV": -2.0}, "S 3p": {"electrons_per_atom": 5.1, "centre_eV": -1.65, "lower_mark_eV": -3.7, "upper_mark_eV": -0.5}}, "shares_within_0.3_eV_of_the_valence_band_top_percent": {"S 3p": 98, "the rest": 2}, "shares_within_0.3_eV_of_the_conduction_band_bottom_percent": {"Ga 4s": 32, "S 3p": 24, "Ga 4p": 6, "the rest": 39}, "shares_of_the_highest_filled_state_percent": {"S 3p": 98, "the rest": 2}, "shares_of_the_lowest_empty_state_percent": {"Ga 4s": 31, "S 3p": 21, "Ga 4p": 8, "the rest": 40}}, "structure": {"cell": {"a": 6.246, "b": 7.815, "c": 6.871, "beta": 90.67}, "sites": [["Li", "2a", 0, 0, 0], ["Li", "2e", 0.0085, 0.25, 0.4606], ["Li", "2e", 0.3448, 0.25, 0.8335], ["Li", "4f", 0.3549, 0.5134, 0.3337], ["Ga", "2e", 0.6287, 0.25, 0.1718], ["S", "2e", 0.2613, 0.25, 0.1733], ["S", "2e", 0.7527, 0.25, 0.8632], ["S", "4f", 0.2432, 0.5137, 0.669]], "relaxed_in": "r²SCAN", "starting_structure": "a calculated one from the Open Quantum Materials Database"}, "ground_state": {"method": "r²SCAN", "program": "our DFT code", "energy_above_hull_meV_per_atom": 15, "magnetic_order": "none"}, "notes_on_the_results": {"notes": ["Part of Ga 4p lies far down, among the s bands, which pull its lower mark down to −11.5 eV, and can pull its centre too, which comes out at −5.73 eV, so neither is given as a value."]}, "run_times": {"this_property": ["Our DFT code, r²SCAN single point with density of states (20 atoms, 4×4×4 k-mesh, 504-point k-mesh for the density of states): 30 s on 16 vCPUs (AMD EPYC)."]}}